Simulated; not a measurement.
{"formula": "SrCr6Ge6", "space_group": "Amm2", "property": "Bader charges", "method": {"name": "r²SCAN, with Bader's analysis of the density", "program": "our DFT code", "known_error": "In our tests on over 100 crystals, our DFT code's and VASP's mean charges of an element differed by 0.01 e in the median, and by about 0.3 e at most, in perchlorates, where our DFT code's match a calculation with all the electrons."}, "notes": ["Sites are numbered by element in the order of the structure's list, and are given only where an element's atoms differ by 0.05 e or more.", "A Bader charge is not an oxidation state: in a salt it's usually smaller, and in an alloy it also counts how the atoms share the space.", "Our own script averages the atoms' charges, and gives any maximum of the density on a bond between two like atoms of a non-metal or metalloid to those atoms.", "Electrons between the atoms, as in an electride, count as an atom's unless the density has a maximum there.", "The remaining notes are on the crystal's structure and ground state.", "r²SCAN puts the magnetic metals Cr, Fe and Co too low in energy beside many of their compounds, so one that has been made can seem unstable, most of all where that element is among its competing phases.", "r²SCAN can give a metal moments that are too large, or that the real one lacks, and can choose the wrong order.", "r²SCAN's large moments on Cr made several metals' volumes over 5% too large in our tests."], "caution": "The crystal's structure or ground state is in some doubt; see the notes after the results.", "values": {"mean_charges_e": {"Sr": 1.27, "Cr": 0.54, "Ge": -0.75}, "charges_of_unlike_sites_e": {"Ge1": -0.6, "Ge2": -1.02, "Ge3": -0.63}, "mean_basin_volumes_Å3": {"Sr": 16.3, "Cr": 12.8, "Ge": 20.5}}, "structure": {"cell": {"a": 8.341, "b": 9.605, "c": 5.396}, "sites": [["Sr", "2a", 0, 0, 0], ["Cr", "4c", 0.2567, 0, 0.4819], ["Cr", "8f", 0.253, 0.2437, 0.2618], ["Ge", "4c", 0.351, 0, 0.982], ["Ge", "4d", 0, 0.1653, 0.5054], ["Ge", "4e", 0.5, 0.169, 0.5153]], "relaxed_in": "r²SCAN", "starting_structure": "a guess, made by putting other elements into a structure that a learned potential had relaxed, and scaling its cell"}, "ground_state": {"method": "r²SCAN", "program": "our DFT code", "energy_above_hull_meV_per_atom": 40, "magnetic_order": "antiferromagnetic"}, "notes_on_the_results": {"notes": ["The remaining notes are on the crystal's structure and ground state.", "The crystal's relaxation began in space group P6/mmm with 13 atoms in the primitive cell, and didn't keep that symmetry.", "A non-collinear magnetic order, of which none was calculated, is likely to be lower."]}, "run_times": {"this_property": ["Our DFT code, r²SCAN single point with Bader charges (26 atoms, 300 k-points, spin-polarised): 3.7 min on 16 vCPUs (Intel Xeon)."]}}